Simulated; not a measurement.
{"formula": "BiMn7O12", "space_group": "Cm", "property": "Bader charges", "method": {"name": "r²SCAN+U (U = 1.7 eV on Mn), with Bader's analysis of the density", "program": "our DFT code", "known_error": "In our tests on over 100 crystals, our DFT code's and VASP's mean charges of an element differed by 0.01 e in the median, and by about 0.3 e at most, in perchlorates, where our DFT code's match a calculation with all the electrons."}, "notes": ["A Bader charge is not an oxidation state: in a salt it's usually smaller, and in an alloy it also counts how the atoms share the space.", "Our own script averages the atoms' charges, and gives any maximum of the density on a bond between two like atoms of a non-metal or metalloid to those atoms.", "Electrons between the atoms, as in an electride, count as an atom's unless the density has a maximum there.", "The values leave out spin–orbit coupling.", "The remaining notes are on the crystal's structure and ground state.", "r²SCAN+U can choose the wrong magnetic order, or give one to a crystal that really has none."], "caution": "The crystal's structure or ground state is in some doubt; see the notes after the results.", "values": {"mean_charges_e": {"Bi": 1.97, "Mn": 1.82, "O": -1.22}, "mean_basin_volumes_Å3": {"Bi": 16.0, "Mn": 8.2, "O": 11.4}}, "structure": {"cell": {"a": 10.579, "b": 7.436, "c": 7.509, "beta": 134.6}, "sites": [["Bi", "2a", -0.0001, 0, -0.0006], ["Mn", "2a", 0.0282, 0, 0.5034], ["Mn", "2a", 0.5295, 0, 0.0098], ["Mn", "2a", 0.5355, 0, 0.5174], ["Mn", "4b", 0.2769, 0.2421, 0.0112], ["Mn", "4b", 0.2831, 0.2492, 0.508], ["O", "2a", 0.201, 0, 0.8634], ["O", "2a", 0.2066, 0, 0.4933], ["O", "2a", 0.8466, 0, 0.5055], ["O", "2a", 0.8584, 0, 0.136], ["O", "4b", 0.0188, 0.3085, 0.1734], ["O", "4b", 0.0404, 0.3113, 0.8451], ["O", "4b", 0.2288, 0.3269, 0.6998], ["O", "4b", 0.3525, 0.1796, 0.3385]], "relaxed_in": "r²SCAN+U (U = 1.7 eV on Mn)", "starting_structure": "a calculated one from the Materials Project"}, "ground_state": {"method": "r²SCAN+U", "program": "our DFT code", "energy_above_hull_meV_per_atom": 32, "magnetic_order": "ferromagnetic", "kind_of_order_is_decided_in_this_method": false}, "notes_on_the_results": {"notes": ["The remaining notes are on the crystal's structure and ground state.", "The crystal comes out as a metal with its U, which suits insulators: a U favours moments, and an order of charges or orbitals that would open a gap can be missed."]}, "run_times": {"this_property": ["Our DFT code, r²SCAN+U single point with Bader charges (20 atoms, 448 k-points, spin-polarised): 1.8 min on 16 vCPUs (AMD EPYC)."]}}